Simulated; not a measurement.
{"formula": "Mo3Al2Si4", "space_group": "C2", "property": "relaxed structure and formation energy", "method": {"name": "r²SCAN", "program": "dft", "known_error": "On alloys and other crystals with few anions or none in our tests, it missed measured formation enthalpies by 0.05 eV per atom and volumes by 1.5% on average. Its competing phases and elements may have used one too. Put on one zero, their energies agreed within 0.13 meV per atom in nine of ten, but about one magnetic run in fifty ended in another state."}, "notes": ["A learned potential took the relaxation's first steps, and DFT finished it. No distortion of lower symmetry was looked for, except any that an order of spins or orbitals brings, so the crystal may be unstable against one.", "The hull is built from a list of measured and predicted phases of these elements, in the same method. Most of those were relaxed by a learned potential and then loosely by DFT, which in a few left the potential's cell as it was.", "In our tests the cohesive energies of 22 transition metals missed by 0.4 eV per atom on average, and a compound carries its elements' errors in proportion.", "The states at the Fermi level are averaged over about 0.1 eV.", "A label such as Mo1 counts that element's sites, in the structure's order.", "The formation energy is relative to bcc Mo, fcc Al and diamond Si.", "Our list of phases has no other structure of this formula, so none was compared.", "The relaxed crystal is itself among the listed phases, one from the Materials Project."], "structure": {"cell": {"a": 4.682, "b": 8.15, "c": 6.544, "beta": 90.12}, "sites": [["Mo", "2a", 0, 0, 0], ["Mo", "4c", 0.2488, 0.7456, 0.3237], ["Al", "4c", 0.2428, 0.4155, 0.3389], ["Si", "2a", 0, 0.3403, 0], ["Si", "2a", 0, 0.6576, 0], ["Si", "4c", 0.2469, 0.5824, 0.6681]], "relaxed_in": "r²SCAN", "before_relaxation": {"source": "a calculated one from the Materials Project", "space_group": "C2", "cell": {"a": 4.714, "b": 8.184, "c": 6.582, "beta": 90.19}, "sites": [["Mo", "2a", 0, 0, 0], ["Mo", "4c", 0.2488, 0.7465, 0.324], ["Al", "4c", 0.2424, 0.4156, 0.3374], ["Si", "2a", 0, 0.3395, 0], ["Si", "2a", 0, 0.6579, 0], ["Si", "4c", 0.2446, 0.5818, 0.6672]]}}, "values": {"formation_energy_eV_per_atom": -0.438, "energy_above_hull_meV_per_atom": 2, "cohesive_energy_eV_per_atom": 5.19, "band_gap_eV": 0.0, "states_at_fermi_level_per_eV_per_atom": 0.49, "unenhanced_sommerfeld_coefficient_mJ_per_K2_per_mol_of_atoms": 1.16, "density_g_per_cm3": 6.04, "volume_Å3_per_atom": 13.87, "magnetic_order": "none", "dimensions_of_bonding": 3, "is_polar": true, "nearest_neighbours_Å": {"Mo–Si": 2.52, "Si–Si": 2.54, "Al–Si": 2.55}, "neighbours": {"Mo1": "8 Si at 2.56 to 2.79 Å, 2 Al at 2.62 Å and 4 Mo (2 at 3.14 and 2 at 3.18 Å)", "Mo2": "6 Si at 2.52 to 2.75 Å, 4 Al at 2.61 to 2.75 Å and 4 Mo at 3.14 to 3.29 Å", "Al": "5 Si at 2.55 to 2.75 Å and 5 Mo at 2.61 to 2.75 Å", "Si1": "5 Mo (2 at 2.55, 2 at 2.68 and 1 at 2.77 Å), 2 Al at 2.56 Å and 3 Si (1 at 2.59 and 2 at 2.77 Å)", "Si2": "5 Mo (2 at 2.52, 2 at 2.67 and 1 at 2.79 Å) and 5 Si (2 at 2.54, 1 at 2.59 and 2 at 2.77 Å)", "Si3": "1 Si at 2.54 Å, 4 Al at 2.55 to 2.75 Å and 5 Mo at 2.56 to 2.75 Å"}, "shortest_distances_of_other_pairs_Å": {"Al–Al": 3.1}, "lowest_mixture_of_other_formulas": [{"formula": "Mo2AlSi3", "space_group": "P1", "share_of_atoms": 0.872, "formation_energy_eV_per_atom": -0.449, "structure_is_by_analogy": true}, {"formula": "Mo3Al8", "space_group": "C2/m", "share_of_atoms": 0.106, "formation_energy_eV_per_atom": -0.372, "structure_is_from": "the Materials Project"}, {"formula": "Mo5Si3", "space_group": "I4/mcm", "share_of_atoms": 0.022, "formation_energy_eV_per_atom": -0.399, "structure_is_from": "the Materials Project"}], "energy_above_that_mixture_meV_per_atom": 2}, "notes_on_the_results": {"notes": ["No lower state came from starting with parallel or opposed spins."]}, "run_times": {"relaxation_and_ground_state": ["The learned potential PET-MAD, first guess at the structure, which DFT may not use (9 atoms): 13 s on 4 vCPUs (AMD EPYC).", "r²SCAN single point, 3 runs (9 atoms): from 11 s (320 k-points, light settings) to 16 s (81 k-points, spin-polarised) on 4 vCPUs (AMD EPYC), summing to 42 s.", "r²SCAN single point, 10 runs: from 7 s (9 atoms, 288 k-points, spin-polarised, light settings) to 18 s (18 atoms, 144 k-points, spin-polarised, light settings) on 16 vCPUs (AMD EPYC), summing to 1.9 min.", "r²SCAN relaxation (9 atoms, 320 k-points, 6 steps): 15 s on 16 vCPUs (AMD EPYC).", "r²SCAN single point with band energies (9 atoms, 360 k-points, bands at 438 k-points): 18 s on 16 vCPUs (AMD EPYC).", "Together these used 43 vCPU-minutes."]}}